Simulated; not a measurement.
{"formula": "Cs2Te3", "space_group": "Cmc2_1", "property": "point defect", "of": {"defect": "F on Te's site", "site": ["Te", "8b", 0.2495, 0.3326, 0.8516]}, "method": {"name": "r²SCAN+rVV10 supercell at one k-point, searched from several starting structures in PBEsol, corrected for its size, and set against HSE06's band edges", "program": "VASP 6.6.1, with our DFT code for the band edges and the permittivity, and pydefect 0.10.1 for the correction"}, "notes": ["Charges from +1 to −1 were calculated, in a supercell of 50 atoms whose images lie 12.1 Å apart. There, at one mean-value k-point, away from Γ, VASP relaxed twelve defect structures with PBEsol, and then, with r²SCAN+rVV10, the best at each charge that the defect held. A relaxation stops, often at its first step in the second functional, once it is predicted to gain under 4 meV more in the first or 8 meV in the second, and that gain is counted. One that runs out of steps may have up to 50 meV left. The size correction (after Kumagai and Oba) uses a static permittivity of 6.0 to 14.5 by axis. Of two sites it is on the one that is lowest at a charge of +1, by 1.39 eV in PBEsol. Its other charges were started only there, and on another site its levels may differ.", "F₂ is taken as no richer than at 1000 K and 1 bar, and all else is at 0 K.", "Only the nearest neighbours are listed, so longer bonds may be left out.", "The remaining notes are on the crystal's structure and ground state.", "Without spin–orbit coupling, a narrow gap in r²SCAN+rVV10 of a compound of Sb, Te, Hg or Tl can be too wide as well as too narrow."], "structure": {"cell": {"a": 8.581, "b": 12.132, "c": 8.567}, "sites": [["Cs", "4a", 0, 0.0802, 0], ["Cs", "4a", 0, 0.4095, 0.2168], ["Te", "4a", 0, 0.2808, 0.6539], ["Te", "8b", 0.2495, 0.3326, 0.8516]], "relaxed_in": "r²SCAN+rVV10", "starting_structure": "a calculated one from the Materials Project"}, "values": {"host_band_gap_eV": 1.16, "stable_charges": [1, 0, -1], "transition_levels": [{"charges": "+1/0", "above_valence_band_eV": 0.55, "below_conduction_band_eV": 0.62}, {"charges": "0/-1", "above_valence_band_eV": 0.82, "below_conduction_band_eV": 0.35}], "formation_energy_with_fermi_level_at_valence_band_top_eV": {"+1": 0.44, "0": 0.98, "-1": 1.8}, "formation_energy_with_fermi_level_in_mid_gap_eV": 0.98, "growth_for_these_energies": {"favours_the_defect": "most", "chemical_potentials_from_elements_at_0_K_eV": {"F": -3.67, "Te": -0.09}, "in_equilibrium_with": ["solid Cs₂Te₅ from the Materials Project", "solid CsF from the Materials Project"]}, "unpaired_electrons": {"+1": 0, "0": 1, "-1": 0}, "capture_of_a_carrier": {"charge_before": 1, "captures": "electron", "zero_phonon_line_eV": 0.62, "relaxation_energy_eV": 0.25, "mean_phonon_energy_meV": 9, "huang_rhys_factor": 29.1, "classical_barrier_to_nonradiative_capture_eV": 0.13, "emission_peak_if_radiative_eV": 0.37, "emission_width_at_300_K_eV": 0.27}}, "ground_state": {"method": "r²SCAN+rVV10", "program": "our DFT code", "energy_above_hull_meV_per_atom": 0, "magnetic_order": "none"}, "notes_on_the_results": {"notes": ["Aligned by the mean electrostatic potential, HSE06's valence-band top lies 0.28 eV below r²SCAN+rVV10's, and its conduction-band bottom 0.13 eV above r²SCAN+rVV10's, whose gap is 0.76 eV with the supercell's settings. These values leave out spin–orbit coupling, which narrows the ground state's gap by 0.05 eV. Unless it is said below, a deep level stays put while those edges move, so its depth changes by that edge's shift.", "At a charge of +1, it has 3 Cs at 2.72 to 2.93 Å, where Te had 1 Te at 2.80 Å (of which 1 Te is now 4.33 Å away), and lies 1.5 Å off the site, and one Te atom has moved 0.9 Å away from the defect's site. At a charge of 0, with one unpaired electron and 69% of the atoms' spin on three Te, it has 3 Cs at 2.69 to 2.73 Å, where Te had 1 Te at 2.80 Å (of which 1 Te is now 4.13 Å away), and lies 1.8 Å off the site. At a charge of −1, it has 3 Cs at 2.67 to 2.72 Å, where Te had 1 Te at 2.80 Å (of which 1 Te is now 4.04 Å away), and lies 1.9 Å off the site.", "At a charge of +1 the defect can capture an electron from the conduction-band bottom, which frees 0.62 eV. The atoms then move, by 12.3 amu^½ Å in mass-weighted distance, and give 0.25 eV to phonons, so the emission peaks at 0.37 eV. Of that relaxation, 0.04 eV is the correction for the cell's size, mostly for the ions' polarisation beyond it. The motion and its forces are only those within the cell. By the forces that set off that motion, the phonons' mean energy is 9 meV, and so the Huang–Rhys factor is 29. That makes the band 0.11 eV wide at half its height in the cold, and 0.27 eV at 300 K. The two states' parabolas cross 0.13 eV up, which is the classical barrier to capture without light. Any error in HSE06's gap passes into these energies. Stiff modes rule the phonons' mean energy, so the Huang–Rhys factor is a lower bound. In our tests in GaN, this method's emission peaks were 0.15 to 0.9 eV too low."], "on_the_method": {"known_error": "Twenty donors' levels were 0.15 eV from measured ones on average, but the seven deeper than 0.1 eV were 0.4 off and the worst 1.4; formation energies were 0.5 eV off for Schottky and Frenkel pairs, nearly all in halides, and a like calculation of neutral oxygen vacancies was 0.8 eV off."}}, "run_times": {"this_property": ["Our DFT code, r²SCAN single point, 2 runs (10 atoms): 14 s (3×3×3 k-mesh) and 29 s (90 k-points) on 4 vCPUs (AMD EPYC).", "Our DFT code, r²SCAN single point with band energies (10 atoms, 60 k-points, bands at 78 k-points): 23 s on 16 vCPUs (AMD EPYC).", "Our DFT code, r²SCAN single point with band energies (10 atoms, 60 k-points, bands at 17 k-points): 37 s on 4 vCPUs (AMD EPYC).", "Our DFT code, HSE06 single point with band energies (10 atoms, 48 k-points, bands at 3 k-points): 2.4 min on 32 vCPUs (Intel Xeon).", "Our DFT code, r²SCAN single point with band energies (10 atoms, 48 k-points, bands at 4 k-points): 20 s on 4 vCPUs (AMD EPYC).", "Our DFT code, r²SCAN DFPT Γ-point phonons, permittivity and Born charges with their ground state (10 atoms, 60 k-points, 240-point k-mesh for the density and further k-points of its own for the field's response): 5.3 min on 16 vCPUs (Intel Xeon).", "pydefect, finite-size charge corrections, 11 runs: 2 to 3 s each on 4 vCPUs (Intel Xeon), summing to 25 s.", "Its runs, timed or not, include those on the perfect crystal, and any on an element, but not those behind its hull of competing phases."]}}